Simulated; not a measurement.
{"series": "Ions by the loss of X from Mg(NHtBu)X, in the gas", "what_changes": "the ligand X", "about": "These values are gathered from the members' own records, and the series may have further members that aren't given here. A pair of members is compared in the methods that have both. The methods disagree on it if two put it in opposite orders, each by more than any stated margin, and it's otherwise too close to tell if one is within that margin. Signs are counted likewise. A percentage is null where the mean size is within the margin. Agreement between methods doesn't show that they're right.", "quantities": [{"quantity": "the threshold at 0 K of dissociative attachment, with the electron on what is lost, in eV", "methods_and_checks": ["A threshold is the least energy that an electron has to bring for the parts at rest, with no barrier or resonance calculated, and a negative one means that the step gives out energy. Single points in PySCF, in a triple-zeta basis with diffuse functions (quadruple zeta for CCSD(T)), on ωB97X-D3(BJ) structures, with a shared spin–orbit shift and, unless the value is vertical, zero-point energy. A member may never have been made. Each ion has the lowest form that any start reached. Other isomers weren't searched for, and may lie lower. Thresholds of attachment aren't checked against measurements."], "members": [{"member": "e⁻ + MgCp(NHtBu) → Mg(NHtBu) + Cp⁻ (X = Cp)", "ωB97M-V": 1.89, "PBE0-D3(BJ)": 1.73, "r²SCAN-D4": 1.75, "B2GP-PLYP-D3(BJ)": 1.77}, {"member": "e⁻ + MgCl(NHtBu) → Mg(NHtBu) + Cl⁻ (X = Cl)", "ωB97M-V": 1.39, "PBE0-D3(BJ)": 1.23, "r²SCAN-D4": 1.25, "B2GP-PLYP-D3(BJ)": 1.3, "CCSD(T)": 1.37}, {"member": "e⁻ + Mg(NH2)(NHtBu) → Mg(NHtBu) + NH2⁻ (X = NH2, amido)", "ωB97M-V": 3.03, "PBE0-D3(BJ)": 2.85, "r²SCAN-D4": 2.83, "B2GP-PLYP-D3(BJ)": 2.91, "CCSD(T)": 2.92}], "agreement": {"margin": 0.05, "all methods": {"on_each_member's_sign": {"agree": 3, "disagree": 0}, "on_each_pair's_order": {"agree": 3, "disagree": 0}}, "PBE0-D3(BJ) against ωB97M-V": {"on_each_member's_sign": {"agree": 3, "disagree": 0}, "on_each_pair's_order": {"agree": 3, "disagree": 0}, "mean_difference": -0.167, "mean_absolute_difference_as_percent_of_the_mean_size": 7.9, "mean_absolute_difference_in_changes_between_members_as_percent_of_their_mean_size": 1.2}, "r²SCAN-D4 against ωB97M-V": {"on_each_member's_sign": {"agree": 3, "disagree": 0}, "on_each_pair's_order": {"agree": 3, "disagree": 0}, "mean_difference": -0.16, "mean_absolute_difference_as_percent_of_the_mean_size": 7.6, "mean_absolute_difference_in_changes_between_members_as_percent_of_their_mean_size": 3.7}, "B2GP-PLYP-D3(BJ) against ωB97M-V": {"on_each_member's_sign": {"agree": 3, "disagree": 0}, "on_each_pair's_order": {"agree": 3, "disagree": 0}, "mean_difference": -0.11, "mean_absolute_difference_as_percent_of_the_mean_size": 5.2, "mean_absolute_difference_in_changes_between_members_as_percent_of_their_mean_size": 1.8}, "CCSD(T) against ωB97M-V": {"on_each_member's_sign": {"agree": 2, "disagree": 0}, "on_each_pair's_order": {"agree": 1, "disagree": 0}, "mean_difference": -0.065, "mean_absolute_difference_as_percent_of_the_mean_size": 2.9, "mean_absolute_difference_in_changes_between_members_as_percent_of_their_mean_size": 5.5}}}, {"quantity": "the threshold at 0 K of dissociative ionisation, in eV", "methods_and_checks": ["A threshold is the least energy that an electron has to bring for the parts at rest, with no barrier or resonance calculated, and a negative one means that the step gives out energy. Single points in PySCF, in a triple-zeta basis with diffuse functions (quadruple zeta for CCSD(T)), on ωB97X-D3(BJ) structures, with a shared spin–orbit shift and, unless the value is vertical, zero-point energy. A member may never have been made. Each ion has the lowest form that any start reached. Other isomers weren't searched for, and may lie lower. The check that follows covers only the members that are marked as within it. On 16 measured thresholds of dissociative ionisation (of halomethanes, three hydrides and three carbonyls), ωB97M-V is off by a mean of 0.25 eV (2.1%), which passes the limit of 3% that was set beforehand, as do its trends."], "members": [{"member": "e⁻ + MgCp(NHtBu) → Mg(NHtBu)⁺ (rearranged) + Cp + 2 e⁻ (X = Cp)", "note": "Mg(NHtBu)⁺ has 1 new Mg–C contact at a bonding distance (2.32 Å). So this value isn't comparable with an intact ion's.", "ωB97M-V": 10.18, "PBE0-D3(BJ)": 10.14, "r²SCAN-D4": 10.08, "B2GP-PLYP-D3(BJ)": 10.24}, {"member": "e⁻ + MgCl(NHtBu) → Mg(NHtBu)⁺ (rearranged) + Cl + 2 e⁻ (X = Cl)", "note": "Mg(NHtBu)⁺ has 1 new Mg–C contact at a bonding distance (2.32 Å). So this value isn't comparable with an intact ion's.", "ωB97M-V": 11.48, "PBE0-D3(BJ)": 11.43, "r²SCAN-D4": 11.47, "B2GP-PLYP-D3(BJ)": 11.44, "CCSD(T)": 11.47}, {"member": "e⁻ + Mg(NH2)(NHtBu) → Mg(NHtBu)⁺ (rearranged) + NH2 + 2 e⁻ (X = NH2, amido)", "note": "Mg(NHtBu)⁺ has 1 new Mg–C contact at a bonding distance (2.32 Å). So this value isn't comparable with an intact ion's.", "ωB97M-V": 10.2, "PBE0-D3(BJ)": 10.07, "r²SCAN-D4": 10.01, "B2GP-PLYP-D3(BJ)": 10.19, "CCSD(T)": 10.23}], "agreement": {"margin": 0.05, "all methods": {"on_each_member's_sign": {"agree": 3, "disagree": 0}, "on_each_pair's_order": {"agree": 2, "disagree": 0, "too_close_to_tell": 1}}, "PBE0-D3(BJ) against ωB97M-V": {"on_each_member's_sign": {"agree": 3, "disagree": 0}, "on_each_pair's_order": {"agree": 2, "disagree": 0, "too_close_to_tell": 1}, "mean_difference": -0.0733, "mean_absolute_difference_as_percent_of_the_mean_size": 0.7, "mean_absolute_difference_in_changes_between_members_as_percent_of_their_mean_size": 6.9}, "r²SCAN-D4 against ωB97M-V": {"on_each_member's_sign": {"agree": 3, "disagree": 0}, "on_each_pair's_order": {"agree": 2, "disagree": 0, "too_close_to_tell": 1}, "mean_difference": -0.1, "mean_absolute_difference_as_percent_of_the_mean_size": 0.9, "mean_absolute_difference_in_changes_between_members_as_percent_of_their_mean_size": 13.8}, "B2GP-PLYP-D3(BJ) against ωB97M-V": {"on_each_member's_sign": {"agree": 3, "disagree": 0}, "on_each_pair's_order": {"agree": 2, "disagree": 0, "too_close_to_tell": 1}, "mean_difference": 0.00333, "mean_absolute_difference_as_percent_of_the_mean_size": 0.3, "mean_absolute_difference_in_changes_between_members_as_percent_of_their_mean_size": 7.7}, "CCSD(T) against ωB97M-V": {"on_each_member's_sign": {"agree": 2, "disagree": 0}, "on_each_pair's_order": {"agree": 1, "disagree": 0}, "mean_difference": 0.01, "mean_absolute_difference_as_percent_of_the_mean_size": 0.2, "mean_absolute_difference_in_changes_between_members_as_percent_of_their_mean_size": 3.1}}}, {"quantity": "the threshold at 0 K of dissociative attachment, with the electron on what remains, in eV", "methods_and_checks": ["A threshold is the least energy that an electron has to bring for the parts at rest, with no barrier or resonance calculated, and a negative one means that the step gives out energy. Single points in PySCF, in a triple-zeta basis with diffuse functions (quadruple zeta for CCSD(T)), on ωB97X-D3(BJ) structures, with a shared spin–orbit shift and, unless the value is vertical, zero-point energy. A member may never have been made. Each ion has the lowest form that any start reached. Other isomers weren't searched for, and may lie lower. Thresholds of attachment aren't checked against measurements."], "members": [{"member": "e⁻ + MgCp(NHtBu) → Mg(NHtBu)⁻ + Cp (X = Cp)", "ωB97M-V": 2.53, "PBE0-D3(BJ)": 2.42, "r²SCAN-D4": 2.46, "B2GP-PLYP-D3(BJ)": 2.6}, {"member": "e⁻ + MgCl(NHtBu) → Mg(NHtBu)⁻ + Cl (X = Cl)", "ωB97M-V": 3.83, "PBE0-D3(BJ)": 3.71, "r²SCAN-D4": 3.85, "B2GP-PLYP-D3(BJ)": 3.81, "CCSD(T)": 3.74}, {"member": "e⁻ + Mg(NH2)(NHtBu) → Mg(NHtBu)⁻ + NH2 (X = NH2, amido)", "ωB97M-V": 2.55, "PBE0-D3(BJ)": 2.36, "r²SCAN-D4": 2.38, "B2GP-PLYP-D3(BJ)": 2.56, "CCSD(T)": 2.49}], "agreement": {"margin": 0.05, "all methods": {"on_each_member's_sign": {"agree": 3, "disagree": 0}, "on_each_pair's_order": {"agree": 2, "disagree": 0, "too_close_to_tell": 1}}, "PBE0-D3(BJ) against ωB97M-V": {"on_each_member's_sign": {"agree": 3, "disagree": 0}, "on_each_pair's_order": {"agree": 2, "disagree": 0, "too_close_to_tell": 1}, "mean_difference": -0.14, "mean_absolute_difference_as_percent_of_the_mean_size": 4.7, "mean_absolute_difference_in_changes_between_members_as_percent_of_their_mean_size": 6.2}, "r²SCAN-D4 against ωB97M-V": {"on_each_member's_sign": {"agree": 3, "disagree": 0}, "on_each_pair's_order": {"agree": 2, "disagree": 0, "too_close_to_tell": 1}, "mean_difference": -0.0733, "mean_absolute_difference_as_percent_of_the_mean_size": 2.9, "mean_absolute_difference_in_changes_between_members_as_percent_of_their_mean_size": 14.6}, "B2GP-PLYP-D3(BJ) against ωB97M-V": {"on_each_member's_sign": {"agree": 3, "disagree": 0}, "on_each_pair's_order": {"agree": 2, "disagree": 0, "too_close_to_tell": 1}, "mean_difference": 0.02, "mean_absolute_difference_as_percent_of_the_mean_size": 1.1, "mean_absolute_difference_in_changes_between_members_as_percent_of_their_mean_size": 6.9}, "CCSD(T) against ωB97M-V": {"on_each_member's_sign": {"agree": 2, "disagree": 0}, "on_each_pair's_order": {"agree": 1, "disagree": 0}, "mean_difference": -0.075, "mean_absolute_difference_as_percent_of_the_mean_size": 2.4, "mean_absolute_difference_in_changes_between_members_as_percent_of_their_mean_size": 2.3}}}]}